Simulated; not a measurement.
{"formula": "CsCu2Sc3Te6", "space_group": "C2/m", "property": "surface energy and band edges", "of": {"face": "(0 1 0)", "termination": "CsCu2Sc3Te6, with CsCu2Sc3Te6 at 2.07 Å beneath it as cut"}, "method": {"name": "r²SCAN+rVV10 on a slab, with HSE06 for the band edges that are marked so", "program": "dft", "known_error": "In our tests on ten faces, ionisation energies were on average 0.4 eV off in HSE06 and 0.8 in r²SCAN, and up to 1.1 and 1.7 too low (MgO), and seven faces' affinities 0.3 and 0.4 eV off on average, and up to 0.9 and 1.2; the surface energy is untested."}, "notes": ["The slab is bare and stoichiometric. A learned potential (PET-OMat) chose its cut and starting positions, from which r²SCAN+rVV10 relaxed it, with its middle held. A reconstruction may have been missed.", "The remaining notes are on the crystal's structure and ground state.", "r²SCAN+rVV10 puts Cu's and Ag's filled d levels too high, so such a compound's gap is typically 0.6 to 1.1 eV too narrow, and can close.", "With spin–orbit coupling a gap in r²SCAN+rVV10 is usually too narrow, so it needn't be nearer the real one than the gap without."], "caution": "Some of these results are doubtful; see the notes after them.", "values": {"surface_energy_J_per_m2": 0.62, "ionisation_energy_eV": 4.33, "electron_affinity_eV": 4.14, "ionisation_energy_hse06_eV": 4.55, "electron_affinity_hse06_eV": 3.91, "gap_at_face_eV": 0.19, "tensile_surface_stress_averaged_over_directions_N_per_m": 0.1, "outer_atoms_move_out_from_slab_middle_A": {"Te": {"least": 0.0, "greatest": 0.47}, "Cu": -0.64, "Sc": -0.37, "Cs": 0.13}}, "structure": {"cell": {"a": 17.808, "b": 4.14, "c": 10.281, "beta": 113.4}, "sites": [["Cs", "2a", 0, 0, 0], ["Cu", "4i", 0.2744, 0, 0.0835], ["Sc", "2c", 0, 0, 0.5], ["Sc", "4i", 0.2883, 0, 0.3651], ["Te", "4i", 0.1401, 0, 0.4225], ["Te", "4i", 0.2981, 0, 0.8517], ["Te", "4i", 0.4267, 0, 0.2848]], "relaxed_in": "r²SCAN+rVV10", "starting_structure": "a calculated one from the Materials Project", "slab": {"atoms": 96, "thickness_A": 16.6, "surface_cell": {"a": 10.28, "b": 16.66, "gamma": 101.1}}}, "ground_state": {"method": "r²SCAN+rVV10", "program": "dft", "energy_above_hull_meV_per_atom": 0, "magnetic_order": "none"}, "notes_on_the_results": {"notes": ["The surface stress isn't converged with thickness: a thinner slab gives 0.3 N/m.", "The cut breaks 7.1 Sc–Te (2.91 to 2.98 Å), 4.8 Cs–Te (3.90 to 4.19 Å) and 2.4 Cu–Te (2.66 Å) bonds per nm², besides 1.2 Cu–Cu (2.61 Å) contacts, for the two new faces together.", "The values leave out spin–orbit coupling, which takes the crystal's gap from 0.19 to 0.07 eV, and can move both band edges."]}, "run_times": {"this_property": ["The learned potential PET-OMat, first guess at the structure, which DFT may not use (12 atoms): 15 s on 4 vCPUs (AMD EPYC).", "The learned potential PET-OMat, screening and relaxations of candidate slabs, 3 runs (at most 128 atoms): from 69 s (1 face) to 6.2 min (17 faces) on 16 vCPUs (AMD EPYC), summing to 8.8 min.", "r²SCAN+rVV10 relaxation in a fixed cell, 6 runs (cell with vacuum): from 72 s (48 atoms, 9 k-points, 5 steps) to 3.5 min (108 atoms, 6 k-points, 6 steps) on 16 vCPUs, summing to 13 min.", "r²SCAN+rVV10 single point, 12 runs: from 11 s (12 atoms, 102 k-points) to 82 s (108 atoms, 6 k-points, cell with vacuum) on 16 vCPUs (AMD EPYC), summing to 8.6 min.", "r²SCAN+rVV10 single point with band energies, 3 runs (cell with vacuum): from 2.2 min (72 atoms, 12 k-points, bands at 17 k-points) to 5.8 min (108 atoms, 6 k-points, bands at 14 k-points) on 16 vCPUs (AMD EPYC), summing to 11 min.", "r²SCAN+rVV10 single point with band energies, 2 runs (12 atoms, 60 k-points, bands at 1 k-point): 16 s each on 4 vCPUs (AMD EPYC).", "HSE06 single point with band energies (12 atoms, 60 k-points, bands at 2 k-points): 44 s on 16 vCPUs (AMD EPYC).", "HSE06 single point (12 atoms, 60 k-points): 5.4 min on 16 vCPUs (AMD EPYC).", "HSE06 single point, 3 runs (cell with vacuum): from 2.7 min (48 atoms, 4 k-points) to 5.2 min (72 atoms, 2 k-points) on 16 vCPUs, summing to 11 min.", "Together these used 16 vCPU-hours.", "These runs were for 3 cuts of its faces together."]}}